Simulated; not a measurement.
{"formula": "La4Pd3Ga", "space_group": "Pmm2", "property": "relaxed structure and formation energy", "method": {"name": "r²SCAN", "program": "dft", "known_error": "On alloys and other crystals with few anions or none in our tests, it missed measured formation enthalpies by 0.05 eV per atom and volumes by 1.5% on average. Its competing phases and elements may have used one too. Put on one zero, their energies agreed within 0.13 meV per atom in nine of ten, but about one magnetic run in fifty ended in another state."}, "notes": ["A learned potential took the relaxation's first steps, and DFT finished it. No distortion of lower symmetry was looked for, except any that an order of spins or orbitals brings, so the crystal may be unstable against one.", "The hull is built from a list of measured and predicted phases of these elements, in the same method. Most of those were relaxed by a learned potential and then loosely by DFT, which in a few left the potential's cell as it was.", "In our tests the cohesive energies of 22 transition metals missed by 0.4 eV per atom on average, and a compound carries its elements' errors in proportion.", "The states at the Fermi level are averaged over about 0.1 eV.", "A label such as La1 counts that element's sites, in the structure's order.", "The formation energy is relative to double hcp La, fcc Pd (ferromagnetic in r²SCAN, unlike the real metal; the moments lower that metal by about 10 meV per Pd atom) and α-Ga.", "Our list of phases has no other structure of this formula, so none was compared."], "structure": {"cell": {"a": 4.011, "b": 4.617, "c": 11.354}, "sites": [["La", "1a", 0, 0, 0], ["La", "1b", 0, 0.5, 0.2822], ["La", "1c", 0.5, 0, 0.5081], ["La", "1d", 0.5, 0.5, 0.7692], ["Pd", "1a", 0, 0, 0.7223], ["Pd", "1b", 0, 0.5, 0.553], ["Pd", "1c", 0.5, 0, 0.2163], ["Ga", "1d", 0.5, 0.5, 0.0647]], "relaxed_in": "r²SCAN", "before_relaxation": {"source": "a calculated one from the Alexandria database", "space_group": "Pmm2", "cell": {"a": 4.016, "b": 4.593, "c": 11.453}, "sites": [["La", "1a", 0, 0, 0], ["La", "1b", 0, 0.5, 0.282], ["La", "1c", 0.5, 0, 0.5081], ["La", "1d", 0.5, 0.5, 0.772], ["Pd", "1a", 0, 0, 0.7235], ["Pd", "1b", 0, 0.5, 0.5529], ["Pd", "1c", 0.5, 0, 0.2179], ["Ga", "1d", 0.5, 0.5, 0.0659]]}}, "values": {"formation_energy_eV_per_atom": -0.779, "energy_above_hull_meV_per_atom": 26, "cohesive_energy_eV_per_atom": 4.64, "band_gap_eV": 0.0, "states_at_fermi_level_per_eV_per_atom": 0.73, "unenhanced_sommerfeld_coefficient_mJ_per_K2_per_mol_of_atoms": 1.71, "density_g_per_cm3": 7.46, "volume_Å3_per_atom": 26.28, "magnetic_order": "none", "dimensions_of_bonding": 3, "is_polar": true, "nearest_neighbours_Å": {"Pd–Ga": 2.88, "Pd–Pd": 3.0, "La–Pd": 3.07, "La–Ga": 3.15}, "neighbours": {"La1": "4 Ga at 3.15 Å, 3 Pd (1 at 3.15 and 2 at 3.17 Å) and 8 La (2 at 3.95, 2 at 4.01 and 4 at 4.03 Å)", "La2": "5 Pd (1 at 3.07 and 4 at 3.15 Å), 2 Ga at 3.18 Å and 8 La (2 at 3.95, 4 at 3.99 and 2 at 4.01 Å)", "La3": "7 Pd (4 at 3.10, 2 at 3.15 and 1 at 3.31 Å) and 8 La (2 at 3.76, 4 at 3.99 and 2 at 4.01 Å)", "La4": "6 Pd (4 at 3.10 and 2 at 3.17 Å), 1 Ga at 3.36 Å and 8 La (2 at 3.76, 2 at 4.01 and 4 at 4.03 Å)", "Pd1 and Pd2": "2 Pd at 3.00 Å and 7 La at 3.07 to 3.17 Å", "Pd3": "2 Ga at 2.88 Å and 7 La (4 at 3.15, 2 at 3.17 and 1 at 3.31 Å)", "Ga": "2 Pd at 2.88 Å and 7 La (4 at 3.15, 2 at 3.18 and 1 at 3.36 Å)"}, "lowest_mixture_of_other_formulas": [{"formula": "LaPd", "space_group": "Cmcm", "share_of_atoms": 0.75, "formation_energy_eV_per_atom": -0.844, "structure_is_from": "the Materials Project"}, {"formula": "LaGa", "space_group": "Cmcm", "share_of_atoms": 0.25, "formation_energy_eV_per_atom": -0.69, "structure_is_from": "the Materials Project"}], "energy_above_that_mixture_meV_per_atom": 26}, "notes_on_the_results": {"notes": ["The relaxed crystal is itself among the listed phases, one from Alexandria.", "No lower state came from starting with parallel or opposed spins."]}, "run_times": {"relaxation_and_ground_state": ["The learned potential PET-MAD, first guess at the structure, which DFT may not use (8 atoms): 13 s on 4 vCPUs (Intel Xeon).", "r²SCAN single point, 9 runs (8 atoms): from 19 s (180 k-points, light settings) to 64 s (180 k-points, spin-polarised, light settings) on 4 vCPUs (AMD EPYC), summing to 5.7 min.", "r²SCAN single point, 4 runs (16 atoms, spin-polarised, light settings): from 37 s to 56 s (both of those: 96 k-points) on 16 vCPUs (AMD EPYC), summing to 3.0 min.", "r²SCAN relaxation (8 atoms, 192 k-points, 5 steps): 21 s on 16 vCPUs (AMD EPYC).", "r²SCAN single point with band energies (8 atoms, 210 k-points, bands at 197 k-points): 39 s on 16 vCPUs (Intel Xeon).", "Together these used 88 vCPU-minutes."]}}